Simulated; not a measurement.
{"formula": "Ca2InSnN", "space_group": "P4/mmm", "property": "orbital make-up of the electronic states", "method": {"name": "r²SCAN, with Löwdin's projections of the states", "program": "our DFT code", "known_error": "In our tests on 61 crystals, our DFT code and VASP agreed within 0.05 eV on a centre and 1 point on a share nine times in ten, but another choice of orbitals often changes a share by 10 to 60% of itself, and typically moves a centre by 0.1 eV, or by 0.3 for an early metal's d and 0.7 for a metal's p."}, "notes": ["Our DFT code projects the states on free atoms' orbitals, made orthogonal by Löwdin's method, and our own script averages over energy, so counts and shares are approximate.", "A shell's centre is the mean energy of the middle 80% of its filled states, over all its element's atoms, and its marks are the means around their 10% and 90% points. Its count includes its share of the bonds, so a formally empty shell has one too.", "What a shell has below the lowest energy that is counted, as in the 2s bands of N, O and F, is left out, so its count can be short.", "Energies are from the Fermi level, and states are counted down to −12 eV, or −17 for In 5s and Sn 5s. A shell may have gaps between its marks, so its centre is a mean and needn't be a level. Weight in a distant band can pull a mark far out, and the centre too.", "Densities of states are of both spins, and are converged to about 5%, except beside narrow peaks and in dips. Those at the Fermi level are averaged over about 0.1 eV, so beside a steep edge they take in its tail.", "The rest of the states lies in shells that aren't named, such as most elements' outer s, or in no orbital, as between the atoms. Most metals' empty p shells aren't projected on, so their neighbours' counts and shares take in part of that weight.", "The empty d shell of Ca is projected on for the shares, and not for the counts.", "The d shell of Ca is wide enough to take in part of the neighbours' states, so its weight at the Fermi level can be too high.", "These states are calculated without spin–orbit coupling, which would split In 5p and Sn 5p."], "structure": {"cell": {"a": 4.824, "c": 4.672}, "sites": [["Ca", "2e", 0, 0.5, 0.5], ["In", "1a", 0, 0, 0], ["Sn", "1c", 0.5, 0.5, 0], ["N", "1b", 0, 0, 0.5]], "relaxed_in": "r²SCAN", "starting_structure": "a calculated one from the Alexandria database"}, "values": {"filled_shells": {"In 5s": {"electrons_per_atom": 1.2, "centre_eV": -5.37, "lower_mark_eV": -9.2, "upper_mark_eV": -1.8}, "In 5p": {"electrons_per_atom": 1.6, "centre_eV": -2.97, "lower_mark_eV": -7.0, "upper_mark_eV": -0.8}, "Sn 5s": {"electrons_per_atom": 1.6, "centre_eV": -6.83, "lower_mark_eV": -7.8, "upper_mark_eV": -3.6}, "Sn 5p": {"electrons_per_atom": 3.6, "centre_eV": -1.37, "lower_mark_eV": -3.7, "upper_mark_eV": -0.3}, "N 2p": {"electrons_per_atom": 4.5, "centre_eV": -2.36, "lower_mark_eV": -4.6, "upper_mark_eV": -0.9}}, "states_at_the_fermi_level_per_eV_per_atom": 0.3, "mean_states_per_eV_per_atom_in_ranges_from_the_fermi_level": {"−1.5 to 0 eV": 0.53, "−0.3 to 0 eV": 0.42, "0 to 0.3 eV": 0.2, "0 to 1.5 eV": 0.21}, "shares_at_the_fermi_level_percent": {"Sn 5p": 52, "Ca 3d": 21, "N 2p": 12, "In 5p": 6, "In 5s": 5, "Sn 5s": 1, "the rest": 4}, "states_at_the_fermi_level_per_eV_per_atom_of_its_element": {"Ca 3d": 0.16, "In 5s": 0.073, "In 5p": 0.095, "Sn 5s": 0.009, "Sn 5p": 0.78, "N 2p": 0.17}}, "ground_state": {"method": "r²SCAN", "program": "our DFT code", "energy_above_hull_meV_per_atom": 86, "magnetic_order": "none"}, "notes_on_the_results": {"notes": ["Within 1.5 eV of the Fermi level the density of states, per eV and atom and averaged over about 0.1 eV, is highest (0.81) at the lower end of that range. Within 1.5 eV of the Fermi level it is lowest (0.11) at +0.40 eV."]}, "run_times": {"this_property": ["Our DFT code, r²SCAN single point with density of states, 2 runs (5 atoms, 8×8×8 k-mesh, 14×14×14 k-mesh for the density of states): 37 to 49 s each on 4 vCPUs (Intel Xeon).", "Of these, the runs added for the analysis of the shells (methods run: r²SCAN) used 2.5 vCPU-minutes.", "Of these, the runs added for the analysis of the Fermi level (methods run: r²SCAN) used 3.3 vCPU-minutes.", "A calculation may also rest on runs that weren't added for it."]}}